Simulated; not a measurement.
{"formula": "ZnV2O6", "space_group": "C2/m", "property": "Raman spectrum", "method": {"name": "harmonic modes at Γ, from force constants, Born charges and Raman tensors by perturbation theory in r²SCAN, with Placzek's formula for a powder's areas at 532 nm and 300 K, off resonance", "program": "The DFT code, with our own scripts for the modes, their symmetries and their areas", "known_error": "In our tests on 40 insulators, half of 110 measured Raman lines were met within 1.4%, and nine in ten within 7%; the line of largest area was the one that is measured strongest in 8 of 10 crystals (whose spectra we took from memory), and no efficiency was set against a measured one."}, "notes": ["Strongest means of largest area. Widths aren't calculated, and a narrow line may stand taller.", "The remaining notes are on the crystal's structure and ground state.", "A measured crystal that otherwise matches it is reported with a distortion to a lower symmetry, which the calculated one lacks.", "In our tests on thirteen oxides of pentavalent V, the gap in r²SCAN was from 13% narrower than the measured one to 30% wider, and more often wider."], "caution": "Some of these results are doubtful; see the notes after them.", "structure": {"cell": {"a": 9.265, "b": 3.478, "c": 6.632, "beta": 110.34}, "sites": [["Zn", "2a", 0, 0, 0], ["V", "4i", 0.1958, 0, 0.6607], ["O", "4i", 0.0379, 0, 0.7276], ["O", "4i", 0.3059, 0, 0.4325], ["O", "4i", 0.3458, 0, 0.8888]], "relaxed_in": "r²SCAN", "starting_structure": "a calculated one from the Materials Project"}, "values": {"lines_allowed_by_symmetry": 12, "strongest_line_cm-1": 950, "strongest_line_percent_of_area": 31, "strongest_line_efficiency_1e-9_per_cm_per_sr": 1800, "total_efficiency_1e-9_per_cm_per_sr": 5700, "lines": [{"frequency_cm-1": 150, "symmetry": "Ag", "area_percent_of_strongest": 28, "kinetic_energy_and_motion": "V 54%, O 46%"}, {"frequency_cm-1": 173, "symmetry": "Bg", "area_percent_of_strongest": 37, "kinetic_energy_and_motion": "V 70%, O 30%"}, {"frequency_cm-1": 216, "symmetry": "Ag", "area_percent_of_strongest": 7, "kinetic_energy_and_motion": "O 79%, V 21%"}, {"frequency_cm-1": 271, "symmetry": "Bg", "area_percent_of_strongest": 18, "kinetic_energy_and_motion": "O 100%"}, {"frequency_cm-1": 293, "symmetry": "Ag", "area_percent_of_strongest": 5, "kinetic_energy_and_motion": "O 78%, V 22%"}, {"frequency_cm-1": 304, "symmetry": "Bg", "area_percent_of_strongest": 36, "kinetic_energy_and_motion": "O 74%, V 26%"}, {"frequency_cm-1": 348, "symmetry": "Ag", "area_percent_of_strongest": 11, "kinetic_energy_and_motion": "O 69%, V 31%"}, {"frequency_cm-1": 435, "symmetry": "Ag", "area_percent_of_strongest": 25, "kinetic_energy_and_motion": "O 84%, V 16%"}, {"frequency_cm-1": 523, "symmetry": "Ag", "area_percent_of_strongest": 7, "kinetic_energy_and_motion": "O 93%"}, {"frequency_cm-1": 732, "symmetry": "Bg", "area_percent_of_strongest": 35, "kinetic_energy_and_motion": "O 96%; stretches V–O"}, {"frequency_cm-1": 806, "symmetry": "Ag", "area_percent_of_strongest": 11, "kinetic_energy_and_motion": "O 68%, V 32%; stretches V–O"}, {"frequency_cm-1": 950, "symmetry": "Ag", "area_percent_of_strongest": 100, "kinetic_energy_and_motion": "O 83%, V 17%; stretches V–O"}], "optical_modes_by_where_symmetry_allows_them": {"Raman": "8Ag + 4Bg", "infrared": "4Au + 8Bu"}, "mean_electronic_permittivity": 5.31}, "ground_state": {"method": "r²SCAN", "program": "dft", "energy_above_hull_meV_per_atom": 4, "magnetic_order": "none"}, "notes_on_the_results": {"notes": ["With a least direct gap of only 2.65 eV in r²SCAN, the Raman strengths are rough, and in our test a gap of 1.2 eV gave ZnO the wrong strongest line. They grow fast as a gap narrows, so any error in the gap shows in them, and a laser of 2.33 eV that is near the real gap, or above it, gives other strengths, by resonance.", "A separate calculation of its harmonic spectrum, by frozen waves, found no imaginary mode at its own wavevectors."]}, "run_times": {"this_property": ["r²SCAN DFPT Γ-point phonons, permittivity and Born charges with their ground state (9 atoms, 144 k-points, further k-points of its own for the field's response): 16 s on 16 vCPUs (AMD EPYC).", "r²SCAN DFPT Raman tensors and χ⁽²⁾ with their ground state (9 atoms, 196 k-points, 196-point k-mesh for the density and further k-points of its own for the field's response): 27 s on 16 vCPUs (AMD EPYC).", "Together these used 11 vCPU-minutes."]}}